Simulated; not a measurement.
{"fragment": "CH3CHI", "formula": "C2H4I", "covered_by": "PhMe*, 2 in the cell, or 1.1 a nm²", "abbreviations": {"PhMe": "toluene, C7H8"}, "face": "Mo(110)", "about": "Part of a network of reactions for the thermal atomic layer deposition of Mo on itself. The slab was cut from the crystal at rev-vdW-DF2's lattice (a = 3.149 Å), and is 6.7 Å thick, with its lowest 50% of atoms held. In rev-vdW-DF2's tests of this slab with Cl, CO and an adatom, a finer k-mesh than the energies' moved an energy of adsorption by up to 0.03 eV (1.5%), a wider cell (where the site was the same) by 0.02 eV (0.8%), and more held layers by 0.02 eV (0.9%), where the percentages are of those energies' mean size. ", "method": "Plane-wave PAW DFT in our DFT code. rev-vdW-DF2 made the structures and vibrations, from starts that learned potentials proposed, and r²SCAN+rVV10, optB88-vdW and RPBE are single points on those structures. optB88-vdW is close kin to rev-vdW-DF2, so their agreement shows little. RPBE has no dispersion, so it binds large fragments too weakly, to the slab and to each other. A star marks what is adsorbed. Energies are electronic, with no zero-point energy unless they say so. PET-MAD ran with D3 dispersion. The layer's copies are spectators, and whatever the equation names is added to them. Every structure has that same count, which stay whole on the slab but are arranged anew, and its energy is taken against the layer alone, as its own search arranged it, which needn't be the lowest way. What is added can squeeze the spectators into the rest of a small cell, which can cost more than on a wide face at this coverage. Only a metal atom that is added, bare or in a complex, may bond to spectators, and not if one of its ligands is their like. Any other bond to one counts as another species, and so as another step. Whether such a layer would form, or last at a process's temperature, isn't tested here.", "the_layer_alone_in_rev-vdW-DF2": {"copies_by_their_bonds": {"C to 1 Mo (×3); C to 2 Mo (×2); C to 3 Mo": 2}}, "known_errors": ["Against 9 binding energies of H, O and small molecules on Ru, Rh and Ir, derived from measurements, the mean absolute error was 0.33 eV (29% of the mean size) in rev-vdW-DF2, 0.49 (43%) in r²SCAN+rVV10, 0.33 (29%) in optB88-vdW and 0.29 (25%) in RPBE. In rev-vdW-DF2, all of them were too strong. RPBE's error is mostly that of NH₃ and two alkanes, which it binds too weakly or not at all. In rev-vdW-DF2, 7 differences between them of over 0.2 eV (0.61 on average) were 25% off, and 100% had the right sign. So rev-vdW-DF2 missed our pass mark (0.2 eV and 25%, with differences under 50% off and 85% right in sign). Trends between faces are barely tested. No measured case had a halogen, a precursor or a large ligand, or was on Mo or a compound.", "That check is of clean faces. Among spectators only two values were checked, water's binding among O on Ru and CO's barrier to burning among O on Rh (with 0.44 of a layer, against the measured 0.5), and the mean absolute error was 0.18 eV (20% of the mean size) in rev-vdW-DF2, 0.33 (37%) in r²SCAN+rVV10, 0.18 (21%) in optB88-vdW and 0.27 (30%) in RPBE. These are too few for a pass.", "A lower arrangement may exist. A fragment that is no step's reactant has seldom had such a start.", "Of 161 random states and tops on covered faces, a search twice as long from another seed found one lower by over 0.1 eV for 29 (18%), by 1.12 eV at most, and only a higher one for 25. It found one for 1 of the 2 that had none.", "In 14 random cases with no spin in the narrower cells, VASP's r²SCAN+rVV10 gave the saddles' heights over their two ends within 0.008 eV of this program's on average (1.0% of their mean size), and 0.04 eV at worst."], "outcome": "The learned potential PET-MAD found no minimum in which it and the layer both stay whole, with no bond between them that would count here as another species. So DFT didn't run it, which doesn't show that it can't bind.", "its_starts": "it broke up (52 starts); a spectator broke up (3 starts); it bonded to a spectator (1 start)", "run_times": ["a search for a fragment's layers with the learned potential PET-MAD (175 atoms): 1,630 s on 16 vCPUs (AMD EPYC).", "anneals by molecular dynamics, and relaxations with a learned potential, and not DFT (130 atoms): 56 s on one shared H100.", "relaxations with a learned potential, and not DFT (130 atoms): 2 s on one shared H100.", "rev-vdW-DF2 relaxation of a slab in our DFT code, 4 runs (130 atoms): 280 to 447 s each on 16 vCPUs (AMD EPYC).", "rev-vdW-DF2 single point on a slab in our DFT code, with a search for lower electronic states (130 atoms): 724 s on 16 vCPUs (AMD EPYC).", "a search for a fragment's poses with the learned potential PET-MAD (107 atoms): 420 s on 16 vCPUs (AMD EPYC).", "a search for a fragment's poses among spectators with the learned potential PET-MAD (137 atoms): 426 s on 16 vCPUs (AMD EPYC)."]}